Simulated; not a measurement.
{"formula": "KFeIrP2", "space_group": "I-4m2", "property": "magnetic ground state among collinear orders", "method": {"name": "r²SCAN", "program": "dft", "known_error": "On metals of V to Ni other than oxides and halides in our tests, it told rightly whether a magnet has a net moment or is an antiferromagnet in 82 of 96, made strong magnets' net moments 14% too large on average, and gave moments to 13 of 22 that have no magnetic order. Its competing phases and elements may have used any of our builds. Put on one zero, their energies agreed within 0.13 meV per atom in nine of ten, but about one magnetic run in fifty ended in another state."}, "notes": ["The moments are spins alone, and a site's is that within a sphere whose radius is about 0.4 of its atom's shortest bond.", "The values with spin–orbit coupling rest on a further run, with no atom moved and the spins started along c. All the others leave it out.", "Plain r²SCAN's moments in the antiferromagnetic metals that we tested were about right where the measured ones are large, but 1 to 2 μB too high where those are about 2 μB or less. Plain r²SCAN also gives moments, small or large, to many metals that have no magnetic order."], "caution": "Some of these results are doubtful; see the notes after them.", "values": {"magnetic_order": "antiferromagnetic", "kind_of_order_is_decided_in_this_method": true, "net_moment_μB_per_formula_unit": 0.0, "site_moments_μB": {"Fe": [2.22, -2.22]}, "with_spin_orbit": {"sizes_of_spin_moments_μB": {"Fe": 2.2}}, "without_it_on_the_same_k_points": {"sizes_of_spin_moments_μB": {"Fe": 2.23}}, "list_of_orders": [{"order": "the ground state's order (spins opposed in all of the Fe–Fe pairs at 3.84 Å and half at 7.07 Å)", "energy_meV_per_magnetic_atom": -94}, {"order": "spins opposed in half of the Fe–Fe pairs at 3.84 Å and half at 7.07 Å (1.3 μB on Fe)", "energy_meV_per_magnetic_atom": -12.4}, {"order": "parallel spins (0.4 μB on Fe)", "energy_meV_per_magnetic_atom": 0}, {"order": "spins opposed in none of the Fe–Fe pairs at 3.84 Å and all at 7.07 Å (0.4 μB on Fe)", "energy_meV_per_magnetic_atom": 1.5}]}, "structure": {"cell": {"a": 3.881, "c": 13.096}, "sites": [["K", "2a", 0, 0, 0], ["Fe", "2c", 0, 0.5, 0.25], ["Ir", "2d", 0, 0.5, 0.75], ["P", "4e", 0, 0, 0.3446]], "relaxed_in": "r²SCAN", "starting_structure": "a calculated one from the Alexandria database"}, "ground_state": {"method": "r²SCAN", "program": "dft", "energy_above_hull_meV_per_atom": 0}, "notes_on_the_results": {"notes": ["By their coarse meshes of k-points, the list's energies can be several meV off.", "Spins are opposed in all of the Fe–Fe pairs at 3.88 Å and in none at 5.49 Å. The spins form alternating (110) layers, 2.7 Å apart.", "This is the lowest state found from 11 collinear starts. The list's distances and energies, per Fe, are from rougher runs with fewer k-points, on the structure relaxed from parallel spins. With the two compared states relaxed and with the full k-points, this state lies 141 meV per Fe below the state without moments. The list leaves out the state without moments, which lies at +1.6. In the list, the states at −12.4, 0 and +1.5 are metals.", "The ground state's bands, in r²SCAN, touch or overlap only slightly, and that functional can close a real gap."]}}